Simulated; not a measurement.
{"formula": "InNbF5", "space_group": "Imma", "property": "relaxed structure and formation energy", "method": {"name": "r²SCAN+rVV10", "program": "dft", "known_error": "On crystals of molecules or chains in our tests, it missed measured formation enthalpies by 0.07 eV per atom and volumes by 3% on average; but in 131 F-rich crystals, r²SCAN+rVV10, mostly without a U, made every volume smaller than the measured one, by 6% on average. Its competing phases and elements may have used any of our builds. Put on one zero, their energies agreed within 0.13 meV per atom in nine of ten, but about one magnetic run in fifty ended in another state."}, "notes": ["The hull is built from a list of measured and predicted phases of these elements, in the same method. Most of those were relaxed by a learned potential and then loosely by DFT, which in a few left the potential's cell as it was.", "In our tests the cohesive energies of 22 transition metals missed by 0.4 eV per atom on average, and a compound carries its elements' errors in proportion.", "A label such as F1 counts that element's sites, in the structure's order.", "The formation energy is relative to fcc In, bcc Nb and F₂ molecules.", "Our list of phases has no other structure of this formula, so none was compared.", "Without a U, the gap in r²SCAN+rVV10 of a compound with moments on an open d shell can be several times too narrow.", "r²SCAN+rVV10 can choose the wrong magnetic order, or give one to a crystal that really has none."], "caution": "Some of these results are doubtful; see the notes after them.", "values": {"formation_energy_eV_per_atom": -2.828, "energy_above_hull_meV_per_atom": 88, "cohesive_energy_eV_per_atom": 4.81, "band_gap_eV": 0.67, "gap_is_direct": false, "least_direct_gap_eV": 0.72, "density_g_per_cm3": 4.01, "volume_Å3_per_atom": 17.9, "magnetic_order": "ferromagnetic", "kind_of_order_is_decided_in_this_method": false, "net_moment_μB_per_formula_unit": 1.0, "dimensions_of_bonding": 1, "is_polar": false, "nearest_neighbours_Å": {"Nb–F": 1.94, "In–F": 2.49}, "neighbours": {"In": "6 F (2 at 2.49 and 4 at 2.88 Å, the nearest two 72° apart) [2 more F at 3.25 Å]", "Nb": "6 F (2 at 1.94, 2 at 1.96 and 2 at 2.05 Å) [NbF₆ octahedron]", "F1": "2 Nb at 2.05 Å (152° apart)", "F2": "1 Nb at 1.94 Å and 2 In at 2.88 Å", "F3": "1 Nb at 1.96 Å and 1 In at 2.49 Å (Nb–F–In 160°)"}, "shortest_distances_of_other_pairs_Å": {"In–In": 3.99, "Nb–Nb": 3.99}, "lowest_mixture_of_other_formulas": [{"formula": "InNbF6", "space_group": "P2/c", "share_of_atoms": 0.816, "formation_energy_eV_per_atom": -3.039, "structure_is_from": "our own calculations"}, {"formula": "Nb2F5", "space_group": "Im-3m", "share_of_atoms": 0.143, "formation_energy_eV_per_atom": -3.043, "structure_is_from": "the Materials Project"}, {"formula": "In", "share_of_atoms": 0.041}], "energy_above_that_mixture_meV_per_atom": 88}, "structure": {"cell": {"a": 7.975, "b": 8.019, "c": 7.837}, "sites": [["In", "4e", 0, 0.25, 0.7492], ["Nb", "4c", 0.25, 0.25, 0.25], ["F", "4e", 0, 0.25, 0.1871], ["F", "8g", 0.25, 0.0087, 0.25], ["F", "8i", 0.1831, 0.25, 0.491]], "relaxed_in": "r²SCAN+rVV10", "before_relaxation": {"source": "a calculated one from the Alexandria database", "space_group": "Imma", "cell": {"a": 8.137, "b": 8.199, "c": 8.424}, "sites": [["In", "4e", 0, 0.25, 0.7274], ["Nb", "4c", 0.25, 0.25, 0.25], ["F", "4e", 0, 0.25, 0.2068], ["F", "8g", 0.25, 0.0079, 0.25], ["F", "8i", 0.2019, 0.25, 0.4813]]}}, "notes_on_the_results": {"notes": ["DFT reaches this structure both by itself and after a learned potential has taken the relaxation's first steps. Its relaxation looked for no distortion of lower symmetry, except any that an order of spins or orbitals brings. A separate calculation of its harmonic phonons, in the same method, gave an imaginary mode. That may mean that the crystal would distort at 0 K, but in a metal or a magnet it can also be only an error of that calculation. These values are for the structure as given.", "In r²SCAN the crystal comes out antiferromagnetic instead.", "Through its 6 F, In shares edges with 2 In, and corners with 6 Nb. Through its 6 F, Nb shares corners with 6 In and 2 Nb (Nb–F–Nb 152°).", "The strongest bonds, judged by their lengths, form chains, and the shortest contact between those is In–F at 2.88 Å.", "The magnetic order is undecided, since an order that lay near or below parallel spins in rougher runs has no final run on this structure.", "A distortion to a lower symmetry strains the crystal by up to 0.5% and shifts atoms by up to 0.07 Å, which is averaged out in the structure that is given.", "The band gap is indirect, from a point near k = (0.46, 0.48, 0.47) to a point near k = (0.23, 0.2, 0). Both edges of the gap belong to the majority spin. The least direct gap within one spin lies at a point near k = (0.37, 0.37, 0.17). Here k is in the reciprocal axes of the conventional cell."]}, "run_times": {"relaxation_and_ground_state": ["The learned potential PET-MAD, first guess at the structure, which DFT may not use (14 atoms): 16 s on 4 vCPUs (AMD EPYC).", "r²SCAN+rVV10 single point, 6 runs (14 atoms): from 7 s (4×4×4 k-mesh, light settings) to 10 s (4×4×4 k-mesh, spin-polarised, light settings) on 4 vCPUs (AMD EPYC), summing to 56 s.", "r²SCAN+rVV10 single point, 15 runs (spin-polarised): from 6 s (14 atoms, 4×4×4 k-mesh, light settings) to 17 s (28 atoms, 32 k-points, light settings) on 16 vCPUs, summing to 2.7 min.", "r²SCAN+rVV10 relaxation, 15 runs (spin-polarised): from 7 s (14 atoms, 32 k-points, 2 steps) to 97 s (28 atoms, 48 k-points, 9 steps) on 16 vCPUs (AMD EPYC), summing to 6.9 min.", "r²SCAN+rVV10 single point (28 atoms, 36 k-points, spin-polarised, light settings): 22 s on 16 vCPUs (AMD EPYC).", "r²SCAN+rVV10 single point (14 atoms, 72 k-points, spin-polarised, light settings): 28 s on 4 vCPUs (AMD EPYC).", "r²SCAN+rVV10 single point with band energies, 3 runs (14 atoms, 180 k-points, spin-polarised): from 9 s (bands at 15 k-points) to 23 s (bands at 173 k-points) on 16 vCPUs (AMD EPYC), summing to 49 s.", "Together these used 3.0 vCPU-hours."]}}